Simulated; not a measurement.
{"material": "Fm-3m Al(100) on Pnma FeB(210)", "family": "joints between two conductors", "design": {"substrate": "FeB", "film": "Al", "fit": 1}, "method": "One abrupt interface between two stoichiometric slabs in vacuum, at 0 K, with the film strained to the substrate. Indices are on the axes of each space group's standard setting. Each crystal was relaxed beforehand in r²SCAN+rVV10 in VASP. The learned potential PET-MAD ranked its faces and endings, and with D3 chose the arrangement, and but for magnetic metals and some other magnets set the film's thinning and inner displacements and each slab's far face, which DFT holds as they are. r²SCAN+rVV10 in our DFT code (PAW, 480 eV, dipole correction) relaxed up to 6 Å on each side of the interface, and the same atoms of each slab alone, for up to three pairs of endings. The values are those of the pair with the highest work of separation less the cost of its two cuts, which is the potential's less what the bare slabs gain in DFT.", "check_against_measurements": {"summary": "The works were compared with published values for 30 pairs. The 6 pairs of solid elements, whose values rest on estimated surface energies, were 0.27 J/m² off (root mean square), but the 24 of a metal on a carbide, nitride or boride, mostly measured as liquid drops and then raised by 28% (the median by which the solid metals' calculated surface energies exceed their liquids' measured surface tensions), were 1.3 J/m² too high on average, and their differences hardly beat predicting none (1.15 against 1.26 J/m²). The work functions of 41 faces, nearly all of elements, were 0.31 eV off, and 0.11 eV too low on average. Works between other compounds, and the distance, are unchecked. About a fifth of the library was added after this comparison: most of its magnets, ordered alloys and semimetals, every crystal of over 24 atoms, and those with Pr, Nd or a noble gas.", "properties": {"work of separation": {"bar": "missed, with an error in a change of 1.18 J/m², against a bar of 0.45 and 1.44 for predicting no change", "least_change_taken_as_resolved": "1.45 J/m²"}, "contact potential": {"bar": "missed, with an error in a change of 0.41 eV, against a bar of 0.30 and 0.82 for predicting no change", "least_change_taken_as_resolved": "0.45 eV"}}}, "warnings": ["r²SCAN often makes a magnetic metal's moments too large, as it may FeB's.", "Nothing tests how far the two crystals would react in time, or whether this interface could be grown. Other faces, endings or oxygen contents can give very different values."], "substrate": {"formula": "FeB", "space_group": "Pnma", "lattice_lengths_A": [5.477, 2.916, 4.067], "face": "(210)", "cells_in_the_ending": 1, "outer_planes_before_relaxing": "Fe₂B₂, Fe₂B₂ at 0.6 Å, Fe₂B₂ at 2.1 Å, Fe₂B₂ at 2.6 Å", "on_the_relaxed_bare_face": "each element's outermost atom lies at a depth of 0.0 Å for B and 0.3 Å for Fe", "bare_work_function_eV": 5.11}, "film": {"formula": "Al", "space_group": "Fm-3m", "lattice_lengths_A": [3.978, 3.978, 3.978], "face": "(100)", "cells_in_the_ending": 1, "outer_planes_before_relaxing": "Al, Al at 2.0 Å", "note": "The lattice lengths are the unstrained crystal's, and the bare levels the strained film's.", "bare_work_function_eV": 4.38}, "fit": "4 cells of Al(100) on 1 of FeB(210), with [001] along [001], in 32.5 Å² and 72 atoms; the film is strained by +2.2% and +0.6% in the plane and −1.4% along its normal", "values": {"work_of_separation_J_per_m2": 2.98, "shortest_distance_across_A": 2.13, "contact_potential_eV": -0.73}, "standard_errors": {}, "definitions": {"work_of_separation_J_per_m2": "The energy to part the interface into two relaxed slabs, with the film still strained.", "shortest_distance_across_A": "The shortest distance between an atom of the substrate and one of the film.", "contact_potential_eV": "The film's work function less the substrate's, on the bare faces that join."}, "search": ["the learned potential PET-MAD, with D3's dispersion, relaxed 32 placings, and has a work of separation of 3.94 J/m² for this one", "FeB ends, before relaxing and in one cell of its face, in Fe₂B₂, Fe₂B₂ at 0.6 Å, Fe₂B₂ at 2.1 Å, Fe₂B₂ at 2.6 Å", "the potential has no spin, and was given Cr in place of Fe", "in the search, magnetic FeB kept its bulk's structure throughout"], "other_endings": [], "bonding": "shortest distance across 2.13 Å (Al–B, the film's atom first); contacts within 1.17 times their covalent radii and 0.7 Å of both atoms' shortest: Al–B 12.3 per nm² at 2.13–2.26 Å, Al–Fe 24.6 per nm² at 2.51–2.82 Å", "magnetism": ["bulk FeB is ferromagnetic, with 2.2 µB on Fe and 2.0 µB for each formula unit, which came lowest from 10 collinear starts in VASP's r²SCAN before it was relaxed, by 5 meV for each magnetic atom; longer and non-collinear orders weren't tried, and the real crystal's may differ", "in our DFT code's spheres, which differ from VASP's, its magnetic atoms nearest the interface have 2.0 to 2.2 µB on Fe, against 2.1 to 2.2 µB on Fe at the bare face; inside the slab they have 2.1 µB on Fe", "with spins started as in the bulk, the joined cell has 50.0 µB, and its parts 49.9"], "moments_of_the_structures_atoms_bohr_magnetons": [-0.14, -0.14, 2.6, 2.6, 2.19, 2.19, -0.06, -0.06, -0.06, -0.06, 2.15, 2.15, 2.12, 2.12, -0.06, -0.06, -0.05, -0.05, 2.11, 2.11, 2.12, 2.12, -0.05, -0.05, -0.05, -0.05, 2.11, 2.11, 2.14, 2.14, -0.05, -0.05, -0.05, -0.05, 2.17, 2.17, 2.06, 2.06, -0.05, -0.05, -0.04, -0.04, 2.2, 2.2, 2.0, 1.99, -0.06, -0.06, 0.0, -0.0, 0.0, 0.0, -0.01, 0.0, 0.0, -0.0, 0.0, 0.0, -0.01, 0.0, 0.0, 0.0, 0.0, 0.0, -0.0, -0.01, 0.0, 0.0, 0.0, 0.0, -0.0, -0.01], "structure": {"cell_A": [[4.067, 0.0, 0.0], [0.0, 8.0, 0.0], [0.0, 0.0, 35.84]], "symbols": "B B Fe Fe Fe Fe B B B B Fe Fe Fe Fe B B B B Fe Fe Fe Fe B B B B Fe Fe Fe Fe B B B B Fe Fe Fe Fe B B B B Fe Fe Fe Fe B B Al Al Al Al Al Al Al Al Al Al Al Al Al Al Al Al Al Al Al Al Al Al Al Al", "substrate_atoms": 48, "positions_from_the_learned_potential_A": [[1.57, 3.65, 6.74], [0.47, 7.65, 6.74], [0.48, 5.51, 6.88], [1.55, 1.51, 6.88], [3.58, 3.11, 7.31], [2.52, 7.11, 7.31], [2.5, 4.98, 7.45], [3.6, 0.98, 7.45], [1.57, 5.77, 8.74], [0.47, 1.77, 8.74], [0.48, 7.64, 8.88], [1.55, 3.64, 8.88], [3.58, 5.23, 9.31], [2.52, 1.23, 9.31], [2.5, 7.1, 9.45], [3.6, 3.1, 9.45], [1.57, 7.9, 10.73], [0.47, 3.9, 10.73], [0.48, 1.76, 10.87], [1.55, 5.76, 10.87], [3.58, 7.36, 11.3], [2.52, 3.36, 11.3], [2.5, 1.23, 11.45], [3.6, 5.23, 11.45], [1.57, 2.02, 12.73], [0.47, 6.02, 12.73], [0.48, 3.89, 12.87], [1.55, 7.89, 12.87], [3.58, 1.48, 13.3], [2.52, 5.48, 13.3], [2.5, 3.35, 13.44], [3.6, 7.35, 13.44], [1.57, 4.15, 14.73], [0.47, 0.15, 14.73], [0.48, 6.01, 14.87], [1.55, 2.01, 14.87], [3.58, 3.61, 15.3], [2.52, 7.61, 15.3], [2.5, 5.48, 15.44], [3.6, 1.48, 15.44], [1.57, 6.27, 16.72], [0.47, 2.27, 16.72], [0.48, 0.14, 16.86], [1.55, 4.14, 16.86], [3.58, 5.74, 17.29], [2.52, 1.74, 17.29], [2.5, 7.6, 17.43], [3.6, 3.6, 17.43], [1.02, 0.05, 29.1], [3.05, 0.05, 27.09], [1.02, 0.05, 25.1], [3.07, 0.05, 23.14], [1.09, 0.06, 21.15], [3.26, 0.02, 19.32], [1.02, 4.05, 29.1], [3.05, 4.05, 27.09], [1.02, 4.06, 25.1], [3.03, 4.05, 23.14], [0.94, 4.06, 21.15], [2.84, 4.02, 19.32], [3.05, 2.05, 29.1], [1.02, 2.05, 27.09], [3.05, 2.06, 25.1], [1.0, 2.06, 23.1], [3.04, 2.05, 21.18], [0.7, 2.17, 18.95], [3.05, 6.05, 29.1], [1.02, 6.05, 27.09], [3.05, 6.06, 25.1], [1.03, 6.06, 23.11], [3.06, 6.05, 21.18], [1.33, 6.17, 18.94]], "relaxed_positions_A": [[1.57, 3.65, 6.74], [0.47, 7.65, 6.74], [0.48, 5.51, 6.88], [1.55, 1.51, 6.88], [3.58, 3.11, 7.31], [2.52, 7.11, 7.31], [2.5, 4.98, 7.45], [3.6, 0.98, 7.45], [1.57, 5.77, 8.74], [0.47, 1.77, 8.74], [0.48, 7.64, 8.88], [1.55, 3.64, 8.88], [3.58, 5.23, 9.31], [2.52, 1.23, 9.31], [2.5, 7.1, 9.45], [3.6, 3.1, 9.45], [1.57, 7.9, 10.73], [0.47, 3.9, 10.73], [0.48, 1.76, 10.87], [1.55, 5.76, 10.87], [3.58, 7.36, 11.3], [2.52, 3.36, 11.3], [2.5, 1.23, 11.45], [3.6, 5.23, 11.45], [1.57, 2.02, 12.73], [0.47, 6.02, 12.73], [0.48, 3.89, 12.87], [1.55, 7.89, 12.87], [3.58, 1.48, 13.31], [2.52, 5.48, 13.31], [2.5, 3.34, 13.45], [3.6, 7.34, 13.45], [1.57, 4.11, 14.75], [0.46, 0.11, 14.75], [0.49, 5.98, 14.86], [1.54, 1.98, 14.86], [3.6, 3.58, 15.28], [2.5, 7.58, 15.28], [2.48, 5.44, 15.45], [3.62, 1.43, 15.45], [1.55, 6.21, 16.78], [0.48, 2.21, 16.78], [0.46, 0.07, 16.93], [1.57, 4.07, 16.93], [3.58, 5.66, 17.2], [2.52, 1.66, 17.2], [2.47, 7.53, 17.4], [3.63, 3.53, 17.4], [1.02, 0.18, 29.18], [3.05, 0.19, 27.18], [1.02, 0.19, 25.19], [3.06, 0.18, 23.14], [1.05, 0.21, 21.14], [3.11, 0.27, 19.3], [1.02, 4.18, 29.18], [3.05, 4.19, 27.18], [1.02, 4.19, 25.19], [3.04, 4.18, 23.14], [0.99, 4.21, 21.14], [2.99, 4.27, 19.3], [3.05, 2.18, 29.18], [1.02, 2.19, 27.18], [3.05, 2.19, 25.19], [1.0, 2.19, 23.12], [3.01, 2.22, 21.16], [0.89, 2.28, 19.01], [3.05, 6.18, 29.18], [1.02, 6.19, 27.18], [3.05, 6.19, 25.19], [1.04, 6.19, 23.12], [3.09, 6.22, 21.16], [1.14, 6.28, 19.01]], "largest_force_eV_per_A": 0.05}, "run_times": ["structure search with the learned potential PET-MAD and D3 (72 atoms): 109 s on 16 vCPUs (AMD EPYC).", "r²SCAN+rVV10 relaxation of a slab in our DFT code, 3 runs (24 to 72 atoms): 32 to 387 s each on 16 vCPUs (AMD EPYC, Intel Xeon).", "r²SCAN+rVV10 single point of a slab in our DFT code, 3 runs (24 to 72 atoms): 14 to 170 s each on 16 vCPUs (AMD EPYC, Intel Xeon)."]}